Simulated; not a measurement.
{"formula": "Ba2Ir3Sn5", "space_group": "Ibam", "property": "electric field gradients and quadrupole couplings", "method": {"name": "r²SCAN", "program": "dft", "known_error": "These runs use's own PAW data, which differ from the ground state's."}, "notes": ["The gradients are for atoms at rest. Vzz is the tensor's principal value of largest size. A coupling is the size of eQVzz/h, for the isotope's tabulated quadrupole moment Q (Stone, IAEA, INDC(NDS)-0833, 2021). A site's number counts its element's sites in the structure's order.", "Spin–orbit coupling is left out, which can move the gradients at and beside Ir and Sn. In our tests it moved some heavy elements' by next to nothing, and Bi's in Bi₂Se₃ by over half."], "caution": "Some of these results are doubtful; see the notes after them.", "structure": {"cell": {"a": 11.171, "b": 13.365, "c": 6.528}, "sites": [["Ba", "8j", 0.2344, 0.3622, 0], ["Ir", "4a", 0, 0, 0.25], ["Ir", "8j", 0.1092, 0.6345, 0], ["Sn", "4b", 0.5, 0, 0.25], ["Sn", "8g", 0, 0.2343, 0.25], ["Sn", "8j", 0.157, 0.094, 0]], "relaxed_in": "r²SCAN", "starting_structure": "a calculated one from the Alexandria database"}, "values": {"sites": {"Ba": {"Vzz_1e21_V_per_m2": 2.91, "asymmetry": 0.3, "isotope": "137Ba", "quadrupole_coupling_size_MHz": 16.6, "highest_NQR_line_MHz": 8.43}, "Ir1": {"Vzz_1e21_V_per_m2": -14.7, "asymmetry": 0.01, "Vzz_axis": "along a", "isotope": "191Ir", "quadrupole_coupling_size_MHz": 290, "highest_NQR_line_MHz": 145}, "Ir2": {"Vzz_1e21_V_per_m2": -8.79, "asymmetry": 0.51, "Vzz_axis": "at 30° to its shortest bond (to Sn)", "isotope": "191Ir", "quadrupole_coupling_size_MHz": 173, "highest_NQR_line_MHz": 90.4}, "Sn1": {"Vzz_1e21_V_per_m2": -7.94, "asymmetry": 0.87}, "Sn2": {"Vzz_1e21_V_per_m2": -14.3, "asymmetry": 0.39}, "Sn3": {"Vzz_1e21_V_per_m2": -17.8, "asymmetry": 0.48}}}, "ground_state": {"method": "r²SCAN", "program": "dft", "energy_above_hull_meV_per_atom": 45, "magnetic_order": "none"}, "notes_on_the_results": {"notes": ["By Löwdin's projections in the DFT code, Ir1's d orbitals hold 8.17 electrons, and dxy + dx²−y² − (dxz + dyz)/2 − dz² is −0.07, with z along the axis of Vzz; Ir2's d orbitals hold 8.24 electrons, and dxy + dx²−y² − (dxz + dyz)/2 − dz² is +0.03, with z along the axis of Vzz. These counts move charge from anions to cations, so they compare only between sites with like neighbours, and to about 0.03 electron. A positive imbalance makes Vzz more positive, but uneven p orbitals, which aren't counted, often outweigh it.", "The gradient at Ir1 and Ir2 is less sure than the known error says.", "At Ba, Sn1, Sn2 and Sn3, a coarser mesh of k-points may change the gradient by up to a quarter, or by 0.04 × 10²¹ V/m² where it is small.", "Where the asymmetry is near 1, Vzz's sign and axis say little."]}, "run_times": {"this_property": ["r²SCAN single point with electric field gradients (20 atoms, 432 k-points): 41 s on 16 vCPUs (Intel Xeon).", "r²SCAN single point with electric field gradients on a coarser k-mesh as a check (20 atoms, 256 k-points): 7.6 min on 4 vCPUs (Intel Xeon).", "r²SCAN single point (20 atoms, 256 k-points): 38 s on 16 vCPUs (AMD EPYC).", "Together these used 51 vCPU-minutes."]}}